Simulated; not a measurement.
{"material": "Sn(100) on NaF(001) (rock salt structure)", "family": "metal films on oxides and halides", "design": {"metal": "Sn(100)", "substrate": "NaF(001)"}, "interface": "Sn(100) on NaF(001) (rock salt structure)", "metal_structure": "β-tin", "model": "A clean film on a clean face, at 0 K. It is strained to a common cell with at least six of its atoms to a layer, and never to a smaller one or a multiple of that, even where the two lattices match, so it usually meets the face at many different sites. The work of adhesion is the work to part them, or twice the metal's surface energy if that is less. The contact angle follows from it by the Young–Dupré equation.", "method": "r²SCAN+rVV10 with PAW, in the DFT code. The learned potential PET-MAD searched for the face's reconstruction and the film's placing, and DFT relaxed the lowest that it found, with the ceramic's lower half held and the film's outer layers rigid. There is no dipole correction. Each material's crystal, the ceramic's surface energy and the metal's were calculated once beforehand, and aren't among this design's timed runs. The crystals are from the DFT code, and a surface energy whose method isn't given above is from the DFT code.", "check_against_measurements": {"summary": "The work of adhesion was compared with published wetting, mostly read at second hand (Harding 1970, Ogino 1973, Li 1992, Gladkikh 2015, and others). Nearly all is of liquid drops, whose works were divided by 0.78, the median ratio of the liquids' measured tensions to the calculated surface energies. On 46 pairs, changes were 0.73 J/m² off, against 0.84 for predicting none, but changes of substrate alone were no better than predicting none, and Fe, Co and Ni on silica came out about 1 J/m² too low. So the least change is supported only for a change of metal. A single contact angle, fitted to all pairs, does better, at 0.60. Pairs that reacted in the laboratory were left out, though some are allowed here, such as Ti on MgO. The angle was not scored, and the height and the barrier are unchecked. Three pairs that were found later, on Y₂O₃ and BaTiO₃, were missed by 0.4 to 0.6 J/m², and leave those figures nearly as they are. Only 16 of the listed crystals were compared, so the rest are unchecked, as are films of Sb, Bi and compounds.", "properties": {"work of adhesion": {"bar": "missed, with an error in a change of 0.73 J/m² where at most 0.45 was allowed, and 73% of signs right where 80% were needed", "least_change_taken_as_resolved": "0.8 J/m²"}}, "failed": {"a work of adhesion's change between two substrates": "an error in a change of 0.68 J/m², against a bar of 0.45 and 0.60 for predicting no change"}}, "known_limit": "The work to part is the strained film's, while the metal's surface energy is the unstrained one. The contact angle, the cap on the work of adhesion and any interface energy therefore mix the two, and may be biased where the strain changes the film's area by over 5%, as it does in this cell. The size of that bias wasn't calculated.", "work_of_adhesion_J_per_m2": 0.27, "work_to_part_J_per_m2": 0.27, "work_to_part_before_sides_relax_J_per_m2": 0.27, "work_to_part_by_PET_MAD_J_per_m2": 0.06, "given_back_as_sides_relax_J_per_m2": {"film": 0.0, "ceramic": 0.0}, "contact_angle_degrees": null, "metal_surface_energy_J_per_m2": 0.59, "ceramic_surface_energy_mean_of_both_faces_J_per_m2": 0.44, "first_layer_above_highest_ceramic_atom_angstrom": 3.31, "first_layer_to_nearest_ceramic_atom": {"Sn–F": {"least_angstrom": 3.33, "mean_angstrom": 3.53, "film_atoms": 12, "film_atoms_near_the_least": 10, "near_means_within_angstrom": 0.35}, "Sn–Na": {"least_angstrom": 3.47, "mean_angstrom": 3.57, "film_atoms": 12, "film_atoms_near_the_least": 12, "near_means_within_angstrom": 0.35}}, "in_the_top_angstrom_of_a_cell_of_the_bare_face": "1 F and 1 Na", "area_angstrom2": 104.5, "film_principal_strains": [0.0001, -0.0596], "angle_as_laid_between_film_shortest_in_plane_bond_and_face_shortest_repeat_degrees": 13.4, "k_mesh": [4, 2, 1], "electron_barrier_with_HSE06_edges_eV": 4.03, "ceramic_HSE06_gap_on_its_mesh_eV": 8.72, "barrier_range_over_the_middle_atoms_eV": 0.06, "barrier_definition": "The bulk's HSE06 conduction edge, lined up on the electrostatic potential at the slab's middle atoms, less the slab's r²SCAN+rVV10 Fermi level. The range is the span of those atoms' line-ups. That span is between single sites of a thin, relaxed slab, and isn't the mean's error. In 173 test designs the innermost atoms alone moved the mean by at most about 0.25 eV.", "structure_relaxed_by_PET_MAD": {"cell_angstrom": [[-6.464, 0.0, 0.0], [-3.232, -16.16, 0.0], [0.0, 0.0, 30.186]], "elements": ["F", "F", "F", "F", "F", "F", "F", "F", "F", "F", "Na", "Na", "Na", "Na", "Na", "Na", "Na", "Na", "Na", "Na", "F", "F", "F", "F", "F", "F", "F", "F", "F", "F", "Na", "Na", "Na", "Na", "Na", "Na", "Na", "Na", "Na", "Na", "F", "F", "F", "F", "F", "F", "F", "F", "F", "F", "Na", "Na", "Na", "Na", "Na", "Na", "Na", "Na", "Na", "Na", "F", "F", "F", "F", "F", "F", "F", "F", "F", "F", "Na", "Na", "Na", "Na", "Na", "Na", "Na", "Na", "Na", "Na", "Sn", "Sn", "Sn", "Sn", "Sn", "Sn", "Sn", "Sn", "Sn", "Sn", "Sn", "Sn", "Sn", "Sn", "Sn", "Sn", "Sn", "Sn", "Sn", "Sn", "Sn", "Sn", "Sn", "Sn", "Sn", "Sn", "Sn", "Sn", "Sn", "Sn", "Sn", "Sn", "Sn", "Sn", "Sn", "Sn", "Sn", "Sn", "Sn", "Sn", "Sn", "Sn", "Sn", "Sn", "Sn", "Sn", "Sn", "Sn"], "positions_angstrom": [[-4.846, -11.315, 5.5], [-4.846, -8.083, 5.5], [-4.846, -4.851, 5.5], [-4.846, -1.619, 5.5], [-8.078, -11.315, 5.5], [-8.078, -8.083, 5.5], [-1.614, -4.851, 5.5], [-1.614, -1.619, 5.5], [-4.846, -14.547, 5.5], [-8.078, -14.547, 5.5], [-6.463, -12.931, 5.533], [-6.463, -9.699, 5.533], [-6.463, -6.467, 5.533], [-6.463, -3.235, 5.533], [-3.231, -12.931, 5.533], [-3.231, -9.699, 5.533], [-3.231, -6.467, 5.533], [-3.231, -3.235, 5.533], [-3.231, -0.004, 5.533], [-6.463, -0.004, 5.533], [-6.464, -12.928, 7.819], [-6.464, -9.696, 7.819], [-6.464, -6.464, 7.819], [-6.464, -3.232, 7.819], [-3.232, -12.928, 7.819], [-3.232, -9.696, 7.819], [-3.232, -6.464, 7.819], [-3.232, -3.232, 7.819], [-3.232, 0.0, 7.819], [0.0, 0.0, 7.819], [-4.848, -11.312, 7.819], [-4.848, -8.08, 7.819], [-4.848, -4.848, 7.819], [-4.848, -1.616, 7.819], [-8.08, -11.312, 7.819], [-1.616, -8.08, 7.819], [-1.616, -4.848, 7.819], [-1.616, -1.616, 7.819], [-4.848, -14.544, 7.819], [-8.08, -14.544, 7.819], [-4.847, -11.316, 10.132], [-4.846, -8.079, 10.125], [-4.847, -4.841, 10.128], [-4.846, -1.608, 10.132], [-8.079, -11.316, 10.135], [-1.614, -8.079, 10.124], [-1.612, -4.842, 10.124], [-1.614, -1.609, 10.131], [-4.848, -14.539, 10.139], [-8.078, -14.539, 10.138], [-6.466, -12.926, 10.125], [-6.463, -9.693, 10.118], [-6.462, -6.462, 10.117], [-6.464, -3.228, 10.122], [-3.234, -12.927, 10.124], [-3.232, -9.692, 10.118], [-3.232, -6.462, 10.117], [-3.232, -3.23, 10.118], [-3.231, 0.002, 10.122], [0.0, 0.002, 10.123], [-6.47, -12.929, 12.486], [-6.459, -9.697, 12.433], [-6.458, -6.46, 12.427], [-6.462, -3.216, 12.455], [-3.24, -12.927, 12.469], [-3.228, -9.693, 12.434], [-3.226, -6.459, 12.43], [-3.228, -3.221, 12.436], [-6.454, -16.151, 12.454], [-9.688, -16.151, 12.458], [-4.843, -11.302, 12.41], [-4.853, -8.072, 12.414], [-4.835, -4.845, 12.414], [-4.842, -1.609, 12.414], [-8.08, -11.301, 12.419], [-1.62, -8.074, 12.409], [-1.605, -4.846, 12.406], [-1.621, -1.609, 12.415], [-4.849, -14.543, 12.427], [-8.081, -14.542, 12.419], [-7.008, -2.551, 15.68], [-8.756, 0.194, 15.808], [-11.937, -5.196, 15.885], [-8.739, -10.539, 15.86], [-10.287, -7.896, 15.807], [-13.457, -13.288, 15.694], [-8.899, -5.013, 15.815], [-10.387, -2.297, 15.813], [-7.184, -7.645, 15.818], [-10.35, -13.04, 15.729], [-12.167, -10.37, 15.725], [-8.935, -15.786, 15.73], [-10.316, -2.512, 18.771], [-5.451, 0.192, 18.732], [-8.678, -5.2, 18.763], [-11.92, -10.586, 18.72], [-7.091, -7.906, 18.766], [-10.319, -13.286, 18.734], [-7.247, -2.267, 18.698], [-12.091, -15.737, 18.772], [-12.093, -4.957, 18.8], [-8.866, -10.354, 18.795], [-10.491, -7.651, 18.76], [-13.712, -13.044, 18.716], [-6.952, -2.735, 21.752], [-8.568, -0.042, 21.752], [-11.8, -5.428, 21.752], [-8.568, -10.815, 21.752], [-10.184, -8.121, 21.752], [-13.416, -13.508, 21.752], [-8.972, -4.755, 21.752], [-10.588, -2.062, 21.752], [-7.356, -7.448, 21.752], [-10.588, -12.835, 21.752], [-12.204, -10.141, 21.752], [-8.972, -15.528, 21.752], [-10.184, -2.735, 24.686], [-5.336, -0.042, 24.686], [-8.568, -5.428, 24.686], [-11.8, -10.815, 24.686], [-6.952, -8.121, 24.686], [-10.184, -13.508, 24.686], [-7.356, -2.062, 24.686], [-12.204, -15.528, 24.686], [-12.204, -4.755, 24.686], [-8.972, -10.142, 24.686], [-10.588, -7.448, 24.686], [-13.82, -12.835, 24.686]]}, "structure_relaxed_by_DFT": {"cell_angstrom": [[-6.464, 0.0, 0.0], [-3.232, -16.16, 0.0], [0.0, 0.0, 30.186]], "elements": ["F", "F", "F", "F", "F", "F", "F", "F", "F", "F", "Na", "Na", "Na", "Na", "Na", "Na", "Na", "Na", "Na", "Na", "F", "F", "F", "F", "F", "F", "F", "F", "F", "F", "Na", "Na", "Na", "Na", "Na", "Na", "Na", "Na", "Na", "Na", "F", "F", "F", "F", "F", "F", "F", "F", "F", "F", "Na", "Na", "Na", "Na", "Na", "Na", "Na", "Na", "Na", "Na", "F", "F", "F", "F", "F", "F", "F", "F", "F", "F", "Na", "Na", "Na", "Na", "Na", "Na", "Na", "Na", "Na", "Na", "Sn", "Sn", "Sn", "Sn", "Sn", "Sn", "Sn", "Sn", "Sn", "Sn", "Sn", "Sn", "Sn", "Sn", "Sn", "Sn", "Sn", "Sn", "Sn", "Sn", "Sn", "Sn", "Sn", "Sn", "Sn", "Sn", "Sn", "Sn", "Sn", "Sn", "Sn", "Sn", "Sn", "Sn", "Sn", "Sn", "Sn", "Sn", "Sn", "Sn", "Sn", "Sn", "Sn", "Sn", "Sn", "Sn", "Sn", "Sn"], "positions_angstrom": [[-4.846, -11.315, 5.5], [-4.846, -8.083, 5.5], [-4.846, -4.851, 5.5], [-4.846, -1.619, 5.5], [-8.078, -11.315, 5.5], [-8.078, -8.083, 5.5], [-1.614, -4.851, 5.5], [-1.614, -1.619, 5.5], [-4.846, -14.547, 5.5], [-8.078, -14.547, 5.5], [-6.463, -12.931, 5.533], [-6.463, -9.699, 5.533], [-6.463, -6.467, 5.533], [-6.463, -3.235, 5.533], [-3.231, -12.931, 5.533], [-3.231, -9.699, 5.533], [-3.231, -6.467, 5.533], [-3.231, -3.235, 5.533], [-3.231, -0.004, 5.533], [-6.463, -0.004, 5.533], [-6.464, -12.928, 7.819], [-6.464, -9.696, 7.819], [-6.464, -6.464, 7.819], [-6.464, -3.232, 7.819], [-3.232, -12.928, 7.819], [-3.232, -9.696, 7.819], [-3.232, -6.464, 7.819], [-3.232, -3.232, 7.819], [-3.232, 0.0, 7.819], [0.0, 0.0, 7.819], [-4.848, -11.312, 7.819], [-4.848, -8.08, 7.819], [-4.848, -4.848, 7.819], [-4.848, -1.616, 7.819], [-8.08, -11.312, 7.819], [-1.616, -8.08, 7.819], [-1.616, -4.848, 7.819], [-1.616, -1.616, 7.819], [-4.848, -14.544, 7.819], [-8.08, -14.544, 7.819], [-4.849, -11.316, 10.108], [-4.849, -8.082, 10.104], [-4.849, -4.846, 10.104], [-4.849, -1.613, 10.108], [-8.081, -11.316, 10.108], [-1.618, -8.082, 10.104], [-1.617, -4.846, 10.104], [-1.617, -1.612, 10.108], [-4.849, -14.543, 10.111], [-8.081, -14.543, 10.111], [-6.465, -12.928, 10.107], [-6.465, -9.696, 10.105], [-6.465, -6.464, 10.104], [-6.465, -3.231, 10.105], [-3.233, -12.928, 10.107], [-3.233, -9.696, 10.105], [-3.233, -6.464, 10.104], [-3.233, -3.231, 10.106], [-3.233, 0.0, 10.107], [-0.001, 0.0, 10.107], [-6.466, -12.93, 12.406], [-6.466, -9.7, 12.392], [-6.466, -6.464, 12.387], [-6.466, -3.228, 12.392], [-3.233, -12.93, 12.406], [-3.234, -9.701, 12.393], [-3.234, -6.464, 12.387], [-3.234, -3.227, 12.394], [-6.466, -16.157, 12.404], [-9.698, -16.156, 12.403], [-4.846, -11.311, 12.384], [-4.858, -8.081, 12.38], [-4.843, -4.848, 12.378], [-4.855, -1.614, 12.385], [-8.078, -11.311, 12.384], [-1.626, -8.081, 12.38], [-1.611, -4.848, 12.378], [-1.623, -1.614, 12.384], [-4.85, -14.545, 12.388], [-8.082, -14.545, 12.388], [-7.105, -2.424, 15.693], [-8.8, 0.285, 15.719], [-12.015, -5.103, 15.77], [-8.783, -10.464, 15.744], [-10.343, -7.786, 15.721], [-13.569, -13.172, 15.681], [-8.805, -5.088, 15.766], [-10.344, -2.401, 15.708], [-7.119, -7.76, 15.717], [-10.337, -13.148, 15.666], [-12.033, -10.456, 15.745], [-8.815, -15.867, 15.719], [-10.387, -2.384, 18.675], [-5.547, 0.296, 18.689], [-8.771, -5.097, 18.708], [-12.007, -10.487, 18.699], [-7.152, -7.779, 18.676], [-10.388, -13.159, 18.654], [-7.148, -2.398, 18.665], [-11.978, -15.855, 18.688], [-11.98, -5.077, 18.711], [-8.747, -10.472, 18.699], [-10.382, -7.788, 18.679], [-13.607, -13.18, 18.664], [-6.947, -2.732, 21.699], [-8.563, -0.038, 21.699], [-11.795, -5.425, 21.699], [-8.563, -10.812, 21.699], [-10.179, -8.118, 21.699], [-13.411, -13.505, 21.699], [-8.967, -4.752, 21.699], [-10.583, -2.058, 21.699], [-7.351, -7.445, 21.699], [-10.583, -12.832, 21.699], [-12.199, -10.138, 21.699], [-8.967, -15.525, 21.699], [-10.179, -2.732, 24.633], [-5.331, -0.038, 24.633], [-8.563, -5.425, 24.633], [-11.795, -10.812, 24.633], [-6.947, -8.118, 24.633], [-10.179, -13.505, 24.633], [-7.351, -2.058, 24.633], [-12.199, -15.525, 24.633], [-12.199, -4.752, 24.633], [-8.967, -10.138, 24.633], [-10.583, -7.445, 24.633], [-13.815, -12.832, 24.633]]}, "notes_on_the_results": {"why_null": "Values of contact_angle_degrees that aren't known to be sound are left out."}, "run_times": ["search of a film's placings with PET-MAD (128 atoms): 104 s on 16 vCPUs (AMD EPYC).", "r²SCAN+rVV10 relaxation of a slab, 5 runs (48 to 128 atoms): 65 to 365 s each on 16 vCPUs (Intel Xeon).", "r²SCAN+rVV10 relaxation of a joined cell (128 atoms): 630 s on 16 vCPUs (Intel Xeon).", "r²SCAN+rVV10 relaxation of a bare slab, 2 runs (80 atoms): 57 to 143 s each on 16 vCPUs (AMD EPYC).", "r²SCAN+rVV10 relaxation of a bare film in the DFT code, 2 runs (48 atoms): 82 to 227 s each on 16 vCPUs (AMD EPYC).", "r²SCAN+rVV10 single point of a crystal (2 atoms): 7 s on 16 vCPUs (Intel Xeon).", "HSE06 single point of a crystal (2 atoms): 13 s on 16 vCPUs (Intel Xeon).", "r²SCAN+rVV10 single point of a joined cell (128 atoms): 81 s on 16 vCPUs (AMD EPYC)."]}